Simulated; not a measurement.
{"formula": "BaAl2GeO6", "space_group": "C2/c", "property": "refractive index and optical absorption", "method": {"name": "r²SCAN by independent particles, moved to HSE06's gap, without excitons, local fields, phonons or spin–orbit coupling", "program": "dft", "known_error": "In our tests on 54 crystals with direct gaps over 1.2 eV, it missed the refractive index measured below the gap by 3% on average, while Abbe numbers were about a quarter too high, and absorption near the edge was often only half the measured."}, "notes": ["The remaining notes are on the crystal's structure and ground state.", "The gap in r²SCAN is typically 20 to 30% too narrow, by our tests."], "values": {"refractive_index_at_long_wavelengths": 1.68, "electronic_permittivity": 2.82, "refractive_index_at_589_nm": 1.7, "refractive_index_at_589_nm_by_polarisation": {"nearly perpendicular to the bc plane": 1.68, "along b": 1.69, "at 7° from c": 1.72}, "birefringence_at_long_wavelengths": 0.042, "birefringence_at_589_nm": 0.043, "abbe_number": 58, "onset_of_direct_absorption_at_1_per_μm_eV": 6.29, "onset_above_band_gap_eV": 0.44, "onset_of_direct_absorption_at_10_per_μm_eV": 7.05, "direct_absorption_at_589_nm_per_μm": 0, "efficiency_of_an_ideal_solar_cell_0.5_μm_thick_by_direct_absorption_percent": 0.0}, "structure": {"cell": {"a": 8.97, "b": 11.464, "c": 5.766, "beta": 108.39}, "sites": [["Ba", "4e", 0, 0.1568, 0.25], ["Al", "8f", 0.2409, 0.4242, 0.1517], ["Ge", "4e", 0, 0.7031, 0.25], ["O", "8f", 0.0478, 0.3709, 0.026], ["O", "8f", 0.1532, 0.2056, 0.7321], ["O", "8f", 0.2019, 0.0135, 0.0861]], "relaxed_in": "r²SCAN", "starting_structure": "a calculated one from the Alexandria database"}, "ground_state": {"method": "r²SCAN", "program": "dft", "energy_above_hull_meV_per_atom": 54, "magnetic_order": "none"}, "notes_on_the_results": {"notes": ["Every transition is moved up by 1.08 eV, which makes the least direct gap 5.98 eV, as in HSE06. The band gap in HSE06 is 5.85 eV, and without phonons nothing is absorbed between the two.", "The transition across r²SCAN's least direct gap, at Γ, is weak: its Kane energy 2|p|²/m is 0.24 eV, as a mean over polarisations. The first transition at that point whose mean Kane energy is 1 eV or more lies 0.30 eV higher.", "Direct absorption that is under 1 per μm, but can still matter in a thick piece, begins at the least direct gap of 5.98 eV.", "Some polarisation reaches 1 per μm at 6.28 eV, and at 6.39 eV all of them do, a spread of 0.12 eV. The first polarisation lies along b and the last at 42° from c, 90° apart.", "Up to 13 eV, the mean ε₂, smoothed, has a peak of 3.3 at 9.8 eV.", "The onsets share the error of HSE06's gap. In our tests on crystals other than halides to which it gave 4 to 6 eV, HSE06 missed 14 measured band gaps by 0.4 eV on average, nearly always too narrow, and 28 edges of absorption by as much, either way."]}, "run_times": {"this_property": ["HSE06 single point with band energies (20 atoms, 24 k-points, bands at 3 k-points): 27 s on 16 vCPUs (AMD EPYC).", "r²SCAN single point with independent-particle optics, 2 runs (20 atoms, 60 k-points): 24 s (1 k-point for the optics, 49 empty bands) and 9.7 min (71 empty bands) on 4 vCPUs (AMD EPYC).", "Together these used 48 vCPU-minutes."]}}